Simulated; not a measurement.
{"formula": "Cu3(TeO3)2Cl2", "space_group": "C2/m", "property": "Bader charges", "method": {"name": "r²SCAN+U+rVV10 (U = 3 eV on Cu), with Bader's analysis of the density", "program": "our DFT code", "known_error": "In our tests on over 100 crystals, our DFT code's and VASP's mean charges of an element differed by 0.01 e in the median, and by about 0.3 e at most, in perchlorates, where our DFT code's match a calculation with all the electrons."}, "notes": ["A Bader charge is not an oxidation state: in a salt it's usually smaller, and in an alloy it also counts how the atoms share the space.", "Our own script averages the atoms' charges, and gives any maximum of the density on a bond between two like atoms of a non-metal or metalloid to those atoms.", "The values leave out spin–orbit coupling.", "The remaining notes are on the crystal's structure and ground state.", "In our tests on ten oxides and oxychlorides of divalent Cu, the gap in r²SCAN with a U missed measured ones by 0.4 eV on average, and was from 1.0 too narrow to 0.4 too wide.", "r²SCAN+U+rVV10 can choose the wrong magnetic order, or give one to a crystal that really has none."], "structure": {"cell": {"a": 9.268, "b": 6.249, "c": 7.813, "beta": 108.12}, "sites": [["Cu", "2a", 0, 0, 0], ["Cu", "4i", 0.4169, 0, 0.1483], ["Te", "4i", 0.1619, 0, 0.7252], ["Cl", "4i", 0.291, 0, 0.3596], ["O", "4i", 0.3611, 0, 0.8681], ["O", "8j", 0.0814, 0.1958, 0.8598]], "relaxed_in": "r²SCAN+U+rVV10 (U = 3 eV on Cu)", "starting_structure": "a calculated one, made by putting other elements into a structure from the Materials Project or the Crystallography Open Database and relaxing it with the learned potential PET-OMat"}, "values": {"mean_charges_e": {"Cu": 1.24, "Te": 2.31, "Cl": -0.66, "O": -1.17}, "mean_basin_volumes_Å3": {"Cu": 10.8, "Te": 20.6, "Cl": 30.7, "O": 13.4}}, "ground_state": {"method": "r²SCAN+U+rVV10", "program": "our DFT code", "energy_above_hull_meV_per_atom": 21, "magnetic_order": "antiferromagnetic"}, "run_times": {"this_property": ["Our DFT code, r²SCAN+U+rVV10 single point with Bader charges (26 atoms, 100 k-points, spin-polarised): 1.9 min on 16 vCPUs (Intel Xeon)."]}}